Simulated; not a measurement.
{"material": "amorphous Zr₄₀La₃₈Ba₁₅Ge₇ oxide", "nominal_atomic_percent": {"Ba": 5.64, "Ge": 2.63, "La": 14.29, "O": 62.41, "Zr": 15.04}, "how_its_cells_were_made": "The learned potential PET-MAD-S 1.6 cooled 6 melts of about 98 atoms (starting temperature 3900 to 4300 K) at 85 to 96 K/ps, with its pressure corrected to DFT's, to 45% of their starting temperature, and then to 300 K in a few ps. VASP, in r²SCAN+rVV10 without spin, then relaxed each glass's atoms and volume at 0 K. Springs kept the hot anions from pairing. So fast a quench leaves more disorder than a real glass has, and the composition may really crystallise or unmix.", "cell": "Number 6 of 6. One cell's values scatter about the glass's.", "atoms_in_the_cell": {"Ba": 5, "Ge": 3, "La": 14, "O": 60, "Zr": 14}, "structure": {"method": "A learned potential's quench, last relaxed in r²SCAN+rVV10 by our DFT code.", "cubic_cell_side_angstrom": 11.376, "positions_angstrom": {"Ba": [[8.85, 4.41, 10.02], [0.53, 10.2, 8.92], [11.0, 6.57, 7.35], [10.88, 2.17, 7.2], [4.49, 3.42, 1.25]], "Ge": [[0.34, 10.25, 5.21], [5.53, 11.23, 1.44], [0.96, 4.49, 0.57]], "La": [[10.66, 10.61, 2.23], [5.32, 6.68, 3.73], [0.4, 1.5, 11.18], [2.93, 8.16, 6.19], [2.46, 4.5, 5.72], [10.87, 7.67, 11.22], [5.62, 6.39, 0.08], [5.49, 2.47, 5.41], [6.49, 2.15, 8.85], [4.83, 9.48, 9.61], [2.29, 1.43, 3.55], [11.35, 6.83, 3.4], [2.73, 9.37, 1.52], [5.42, 5.76, 7.68]], "O": [[7.03, 4.52, 0.76], [1.09, 10.75, 0.48], [4.19, 6.19, 5.73], [0.24, 1.72, 2.32], [3.83, 7.53, 8.27], [9.74, 6.3, 1.38], [4.17, 3.6, 7.32], [9.37, 9.46, 0.51], [9.07, 3.27, 2.08], [6.86, 4.03, 6.71], [1.37, 6.06, 11.34], [0.99, 7.78, 9.19], [6.92, 6.14, 9.37], [3.78, 3.26, 4.11], [10.27, 0.78, 9.43], [6.97, 11.11, 9.07], [6.93, 8.42, 10.93], [9.33, 9.49, 9.27], [5.97, 9.77, 2.45], [9.73, 4.37, 7.23], [4.13, 5.2, 9.84], [3.05, 10.47, 8.73], [10.97, 3.77, 11.14], [8.99, 8.8, 3.17], [6.46, 0.22, 4.94], [3.64, 0.64, 5.22], [0.61, 8.36, 1.89], [4.66, 9.95, 6.44], [8.59, 6.71, 5.98], [10.85, 8.72, 5.28], [8.45, 10.19, 6.1], [0.8, 2.94, 4.86], [9.22, 2.68, 4.93], [5.16, 0.89, 7.45], [4.02, 11.31, 2.66], [4.59, 2.49, 10.03], [9.82, 5.08, 3.94], [1.38, 6.48, 5.29], [3.61, 7.95, 11.01], [10.62, 0.24, 5.28], [7.79, 1.24, 6.88], [1.24, 10.54, 3.72], [2.19, 3.32, 11.32], [3.7, 8.68, 3.98], [1.53, 10.38, 6.51], [7.09, 4.91, 3.96], [6.73, 8.68, 7.84], [4.46, 10.73, 0.16], [9.58, 6.75, 9.5], [6.47, 8.69, 4.78], [7.06, 7.05, 2.01], [6.06, 1.5, 1.91], [7.25, 10.96, 0.67], [8.66, 0.55, 3.05], [0.73, 4.55, 2.33], [2.08, 1.81, 8.16], [9.73, 0.68, 0.61], [7.87, 1.87, 10.69], [1.91, 5.05, 8.32], [4.35, 5.91, 1.9]], "Zr": [[2.58, 6.66, 9.67], [6.65, 10.67, 7.05], [8.4, 8.49, 5.08], [8.23, 5.22, 2.24], [10.73, 3.2, 3.42], [7.69, 8.95, 1.52], [8.72, 11.14, 10.33], [7.96, 7.94, 9.24], [3.13, 3.43, 9.1], [8.51, 4.62, 5.66], [4.93, 10.28, 4.33], [3.25, 0.33, 7.23], [8.58, 0.69, 5.06], [8.07, 1.66, 1.37]]}}, "density": {"method": "The volume that VASP's r²SCAN+rVV10 gave after the learned potential's quench.", "known_error": "It was 4% from the measured density (root mean square) in 45 oxide glasses and dense films.", "g_per_cm3": 5.74}, "thermal_conductivity": {"method": "Calculated by the harmonic theory of Allen and Feldman, in r²SCAN+rVV10 without spin, by our plane-wave PAW DFT code. That relaxed the cell's atoms again at its volume, to 0.003 eV/Å, and found its force constants by perturbation theory, at 500 eV and Γ. They were interpolated to 4×4×4 wavevectors, with the long-ranged forces of the Born charges. A mode's diffusivity sums its couplings to the others by the heat flux, and we gave that sum's delta function a Gaussian's standard deviation of 0.98 meV, which is four spacings of the lower half of the modes. The modes have Bose–Einstein statistics, and the structure is frozen at every temperature. Anharmonicity, the long free paths of sound waves, any electrons' heat and a film's interfaces are left out.", "known_error": "It usually reads low, and it failed its check on films. For about 55 bulk oxide glasses at room temperature, it gave a median 0.8 of the measured value, and 0.65 to 1.1 for eight in ten. About a quarter of those were measured as diffusivities, which we multiplied by our own heat capacities. For 19 oxide and nitride films the median was 0.8 too, but that range was 0.5 to 1.6, and it predicted the changes between one laboratory's films no better than assuming none. In–Zn and In–Ga–Zn oxides read 0.45 to 0.75, and no oxide of Hf or Zr could be checked. Other temperatures are nearly unchecked, and the cold values can be much lower still, as Si₃N₄'s was at 100 K.", "cautions": ["Some of these results are doubtful; see the notes after them."], "at_300_k_w_per_m_k": 0.69, "along_x_y_and_z_at_300_k_w_per_m_k": [0.692, 0.708, 0.669], "by_temperature_w_per_m_k": {"100 K": 0.37, "150 K": 0.5, "200 K": 0.589, "250 K": 0.649, "300 K": 0.69, "400 K": 0.738, "500 K": 0.764, "600 K": 0.78}, "notes_on_the_results": {"cautions": ["In this cell, the Bragg reflections are near or over our limit for a glass, so there may be some crystalline order."]}}, "dielectric_response": {"method": "Perturbation theory in r²SCAN+rVV10 by our DFT code, on a shifted 2×2×2 mesh, with the ions' part from the harmonic modes at Γ. One soft mode can dominate that part in a cell.", "known_error": "These weren't themselves checked against measurements. In 356 oxide cells both constants were a median 2% above those of a method in VASP, whose static constant erred by about 25% against measured oxides. That one was 1.6 to 1.8 times too high for five of nine films with much La or Zr, and only 0.4 to 0.6 of the four highest measured constants, those of Nb₂O₅, SrTa₂O₆, LaLuO₃ and a bismuth borate.", "electronic_dielectric_constant": 4.15, "static_dielectric_constant": 20.3, "mean_born_charges_e": {"Ba": 2.84, "Ge": 3.46, "La": 4.11, "O": -2.52, "Zr": 4.91}}, "run_times": ["r²SCAN+rVV10 relaxation, perturbation theory with a field and Allen–Feldman sums in our DFT code (96 atoms): 581 s on 16 vCPUs (AMD EPYC)."]}